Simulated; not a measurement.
{"formula": "Y3Ni8Ag", "space_group": "R3m", "property": "Bader charges", "method": {"name": "r²SCAN, with Bader's analysis of the density", "program": "our DFT code", "known_error": "In our tests on over 100 crystals, our DFT code's and VASP's mean charges of an element differed by 0.01 e in the median, and by about 0.3 e at most, in perchlorates, where our DFT code's match a calculation with all the electrons."}, "notes": ["Sites are numbered by element in the order of the structure's list, and are given only where an element's atoms differ by 0.05 e or more.", "A Bader charge is not an oxidation state: in a salt it's usually smaller, and in an alloy it also counts how the atoms share the space.", "Our own script averages the atoms' charges, and gives any maximum of the density on a bond between two like atoms of a non-metal or metalloid to those atoms.", "Electrons between the atoms, as in an electride, count as an atom's unless the density has a maximum there."], "caution": "The crystal's structure or ground state is in some doubt; see the notes after the results.", "values": {"mean_charges_e": {"Y": 1.56, "Ni": -0.54, "Ag": -0.36}, "charges_of_unlike_sites_e": {"Y1": 1.62, "Y2": 1.53, "Y3": 1.54, "Ni1": -0.38, "Ni2": -0.67, "Ni3": -0.57, "Ni4": -0.52}, "mean_basin_volumes_Å3": {"Y": 14.0, "Ni": 14.2, "Ag": 18.0}}, "structure": {"cell": {"a": 4.962, "c": 24.445}, "sites": [["Y", "3a", 0, 0, 0], ["Y", "3a", 0, 0, 0.1297], ["Y", "3a", 0, 0, 0.5152], ["Ni", "3a", 0, 0, 0.3188], ["Ni", "3a", 0, 0, 0.819], ["Ni", "9b", 0.1675, 0.8325, 0.4022], ["Ni", "9b", 0.1687, 0.8313, 0.9024], ["Ag", "3a", 0, 0, 0.6352]], "relaxed_in": "r²SCAN", "starting_structure": "a calculated one from the Alexandria database"}, "ground_state": {"method": "r²SCAN", "program": "our DFT code", "energy_above_hull_meV_per_atom": 18, "magnetic_order": "ferromagnetic", "kind_of_order_is_decided_in_this_method": false}, "notes_on_the_results": {"notes": ["The remaining notes are on the crystal's structure and ground state.", "The magnetic order is undecided, since the lowest states are too close to rank with confidence. DFT often gives a metal weak moments that the real one lacks, so this one's may not be real."]}, "run_times": {"this_property": ["Our DFT code, r²SCAN single point with Bader charges (12 atoms, 500 k-points, spin-polarised): 77 s on 16 vCPUs (AMD EPYC)."]}}